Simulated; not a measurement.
{"formula": "C10H8ClMnN3O2", "space_group": "P-1", "property": "band gap and magnetic moments under pressure", "method": {"name": "r²SCAN+rVV10, from cells of slightly less and more volume with the shape and atoms relaxed, at 0 K", "program": "dft", "known_error": "In our tests of r²SCAN on nine mostly stiff crystals without moments, the gap's dE/d ln V was on average 1.0 eV from the measured one and its dE/dP 7 meV per GPa, though a soft crystal's error per GPa can be many times that, and those tests say nothing of a magnet's slopes."}, "notes": ["Its molecules, chains or layers are only weakly bound to one another, so the modulus, and any slope per GPa, is rough.", "The remaining notes are on the crystal's structure and ground state.", "Without a U, the gap in r²SCAN+rVV10 of a compound with moments on an open d shell can be several times too narrow.", "r²SCAN+rVV10 can choose the wrong magnetic order, or give one to a crystal that really has none."], "structure": {"cell": {"a": 7.767, "b": 8.437, "c": 9.013, "alpha": 91.5, "beta": 103.46, "gamma": 109.88}, "sites": [["Mn", "2i", 0.057, 0.1976, 0.118], ["C", "2i", 0.0596, 0.2264, 0.4605], ["C", "2i", 0.092, 0.7184, 0.6183], ["C", "2i", 0.1057, 0.2237, 0.6188], ["C", "2i", 0.22, 0.6639, 0.5637], ["C", "2i", 0.2297, 0.4774, 0.0249], ["C", "2i", 0.2566, 0.175, 0.6858], ["C", "2i", 0.2995, 0.1327, 0.4363], ["C", "2i", 0.3306, 0.6287, 0.6929], ["C", "2i", 0.3388, 0.6431, 0.9725], ["C", "2i", 0.357, 0.1303, 0.5935], ["O", "2i", 0.0826, 0.371, 0.9368], ["O", "2i", 0.297, 0.4525, 0.1599], ["N", "2i", 0.1231, 0.7163, 0.7708], ["N", "2i", 0.1541, 0.1791, 0.3701], ["N", "2i", 0.2686, 0.6623, 0.8139], ["H", "2i", 0.0276, 0.2614, 0.6892], ["H", "2i", 0.23, 0.6494, 0.447], ["H", "2i", 0.2928, 0.1694, 0.8086], ["H", "2i", 0.3369, 0.7484, 0.0446], ["H", "2i", 0.37, 0.096, 0.3583], ["H", "2i", 0.4476, 0.5836, 0.7098], ["H", "2i", 0.4767, 0.0929, 0.6423], ["H", "2i", 0.4859, 0.6533, 0.9893], ["Cl", "2i", 0.2379, 0.0241, 0.055]], "relaxed_in": "r²SCAN+rVV10", "starting_structure": "a measured one from the Crystallography Open Database"}, "values": {"gap_slope_with_pressure_meV_per_GPa": -113, "gap_slope_with_log_volume_eV": 1.26, "least_direct_gap_slope_with_log_volume_eV": 1.05, "log_moment_slope_with_log_volume": 0.0, "hydrostatic_bulk_modulus_GPa": 11.1}, "ground_state": {"method": "r²SCAN+rVV10", "program": "dft", "energy_above_hull_meV_per_atom": 226, "band_gap_eV": 1.94, "magnetic_order": "antiferromagnetic"}, "notes_on_the_results": {"notes": ["With 2% less and more volume (steps of 0.02 in ln V), and the shape and atoms relaxed, in the same magnetic order, the pressure changes by +0.23 and −0.21 GPa, which is a bulk modulus of 11.1 GPa. Each 1% of volume changes a by 0.17%, b by 0.63% and c by 0.28%, and the angles too.", "The r²SCAN+rVV10 gap changes by −24 meV when squeezed and by +26 meV when stretched, so dE/d ln V is 1.26 eV and dE/dP is −113.1 meV per GPa.", "The least direct gap changes by −20 meV when squeezed and by +22 meV when stretched, so its dE/d ln V is 1.05 eV and its dE/dP is −94.7 meV per GPa.", "The integral of the spin density's size, which is 0.20 μB per atom, changes by 0.00% when squeezed and by 0.00% when stretched, so d ln m/d ln V is 0.00.", "The remaining notes are on the crystal's structure and ground state.", "Its volume ends 6% smaller than in the measured structure from which it began. The calculation leaves out thermal and zero-point expansion."]}, "run_times": {"this_property": ["r²SCAN+rVV10 relaxation in a fixed cell, 11 runs (50 atoms, 80 k-points, spin-polarised): from 3.1 min (4 steps) to 9.2 min (11 steps) on 16 vCPUs, summing to 59 min.", "r²SCAN+rVV10 single point with band energies, 3 runs (50 atoms, 80 k-points, spin-polarised): from 90 s (bands at 53 k-points) to 2.0 min (bands at 65 k-points) on 16 vCPUs (AMD EPYC), summing to 5.2 min.", "Together these used 17 vCPU-hours."]}}